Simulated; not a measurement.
{"formula": "Rb2BiF5", "space_group": "Pnma", "property": "orbital make-up of the electronic states", "method": {"name": "r²SCAN, with Löwdin's projections of the states", "program": "our DFT code", "known_error": "In our tests on 61 crystals, our DFT code and VASP agreed within 0.05 eV on a centre and 1 point on a share nine times in ten, but another choice of orbitals often changes a share by 10 to 60% of itself, and typically moves a centre by 0.1 eV, or by 0.3 for an early metal's d and 0.7 for a metal's p."}, "notes": ["Our DFT code projects the states on free atoms' orbitals, made orthogonal by Löwdin's method, and our own script averages over energy, so counts and shares are approximate.", "A shell's centre is the mean energy of the middle 80% of its filled states, over all its element's atoms, and its marks are the means around their 10% and 90% points. Its count includes its share of the bonds, so a formally empty shell has one too.", "What a shell has below the lowest energy that is counted, as in the 2s bands of N, O and F, is left out, so its count can be short.", "Energies are from the valence-band top, and states are counted down to −12 eV, or −17 for Rb 4p and Bi 6s. A shell may have gaps between its marks, so its centre is a mean and needn't be a level. Weight in a distant band can pull a mark far out, and the centre too.", "The shares of the highest filled and the lowest empty state are means over any states that are degenerate with them. Those within 0.3 eV can differ, since a flatter band nearby can outweigh that state.", "The rest of the states lies in shells that aren't named, such as most elements' outer s, or in no orbital, as between the atoms. Most metals' empty p shells aren't projected on, so their neighbours' counts and shares take in part of that weight.", "These states are calculated without spin–orbit coupling, which would split Bi 6p and Rb 4p.", "The remaining notes are on the crystal's structure and ground state.", "Without spin–orbit coupling, the gap in r²SCAN of a compound of Pb, Bi or Po can be far wider than the real one, as it is in PbTe and Bi₂Te₃.", "With spin–orbit coupling a gap in r²SCAN is usually too narrow, so it needn't be nearer the real one than the gap without."], "caution": "The crystal's structure or ground state is in some doubt; see the notes after the results.", "values": {"filled_shells": {"Rb 4p": {"electrons_per_atom": 6.0, "centre_eV": -8.2, "lower_mark_eV": -8.4, "upper_mark_eV": -7.9}, "Bi 6s": {"electrons_per_atom": 1.9, "centre_eV": -7.29, "lower_mark_eV": -9.2, "upper_mark_eV": -0.2}, "Bi 6p": {"electrons_per_atom": 1.0, "centre_eV": -3.91, "lower_mark_eV": -4.3, "upper_mark_eV": -3.2}, "F 2p": {"electrons_per_atom": 5.7, "centre_eV": -2.44, "lower_mark_eV": -4.0, "upper_mark_eV": -1.5}}, "shares_within_0.3_eV_of_the_valence_band_top_percent": {"F 2p": 74, "Bi 6s": 24, "the rest": 2}, "shares_within_0.3_eV_of_the_conduction_band_bottom_percent": {"Bi 6p": 69, "F 2p": 11, "the rest": 19}, "shares_of_the_highest_filled_state_percent": {"F 2p": 73, "Bi 6s": 26, "the rest": 1}, "shares_of_the_lowest_empty_state_percent": {"Bi 6p": 66, "F 2p": 11, "the rest": 23}}, "structure": {"cell": {"a": 11.257, "b": 7.679, "c": 6.877}, "sites": [["Rb", "8d", 0.1697, 0.0041, 0.0432], ["Bi", "4c", 0.0044, 0.25, 0.5594], ["F", "4c", 0.0137, 0.25, 0.8889], ["F", "4c", 0.1737, 0.25, 0.3714], ["F", "4c", 0.3122, 0.25, 0.8497], ["F", "8d", 0.0711, 0.5376, 0.6521]], "relaxed_in": "r²SCAN", "starting_structure": "a calculated one from the Alexandria database"}, "ground_state": {"method": "r²SCAN", "program": "our DFT code", "energy_above_hull_meV_per_atom": 0, "magnetic_order": "none"}, "notes_on_the_results": {"notes": ["The highest energy at which Rb 4p holds most of the states is −7.81 eV, and the next band begins 3.35 eV above that.", "The remaining notes are on the crystal's structure and ground state.", "The ground state's band edges weren't searched for again with spin–orbit coupling, so its gap with that may be too wide."]}, "run_times": {"this_property": ["Our DFT code, r²SCAN single point with density of states (32 atoms, 48 k-points, 320-point k-mesh for the density of states): 45 s on 16 vCPUs (AMD EPYC)."]}}